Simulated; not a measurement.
{"formula": "MoO3", "space_group": "Pc", "property": "relaxed structure and formation energy", "method": {"name": "r²SCAN+rVV10", "program": "dft", "known_error": "On layered crystals in our tests, it missed measured formation enthalpies by 0.08 eV per atom and volumes by 1.9% on average. Its competing phases and elements may have used any of our builds. Put on one zero, their energies agreed within 0.13 meV per atom in nine of ten, but about one magnetic run in fifty ended in another state."}, "notes": ["A learned potential took the relaxation's first steps, and DFT finished it. No distortion of lower symmetry was looked for, except any that an order of spins or orbitals brings, so the crystal may be unstable against one.", "The hull is built from a list of measured and predicted phases of these elements, in the same method. Most of those were relaxed by a learned potential and then loosely by DFT, which in a few left the potential's cell as it was.", "In our tests the cohesive energies of 22 transition metals missed by 0.4 eV per atom on average, and a compound carries its elements' errors in proportion.", "A label such as Mo1 counts that element's sites, in the structure's order.", "The formation energy is relative to bcc Mo and O₂ molecules.", "The gap in r²SCAN+rVV10 is typically 20 to 30% too narrow, by our tests."], "caution": "Some of these results are doubtful; see the notes after them.", "structure": {"cell": {"a": 7.474, "b": 5.168, "c": 5.364, "beta": 90.73}, "sites": [["Mo", "2a", 0, 0.2684, 0], ["Mo", "2a", 0.4997, 0.2498, 0.0074], ["O", "2a", 0.0689, 0.452, 0.6666], ["O", "2a", -0.018, 0.0423, 0.2409], ["O", "2a", 0.2742, 0.1612, -0.0282], ["O", "2a", 0.5693, -0.0465, 0.7526], ["O", "2a", 0.4804, 0.548, 1.1624], ["O", "2a", 0.7732, 0.3379, 0.942]], "relaxed_in": "r²SCAN+rVV10", "before_relaxation": {"source": "a calculated one from the Alexandria database", "space_group": "Pc", "cell": {"a": 9.917, "b": 5.269, "c": 5.257, "beta": 103.52}, "sites": [["Mo", "2a", 0, 0.246, 0], ["Mo", "2a", 0.4679, 0.2468, 0.2221], ["O", "2a", 0.042, 0.4621, 0.7466], ["O", "2a", 0.0433, 0.0464, 0.3293], ["O", "2a", 0.2908, 0.2494, 0.1446], ["O", "2a", 0.5129, 0.0393, 0.5478], ["O", "2a", 0.5143, 0.4711, 0.9831], ["O", "2a", 0.823, 0.2453, 0.9244]]}}, "values": {"formation_energy_eV_per_atom": -2.077, "energy_above_hull_meV_per_atom": 17, "cohesive_energy_eV_per_atom": 5.71, "band_gap_eV": 2.73, "gap_is_direct": false, "least_direct_gap_eV": 2.82, "density_g_per_cm3": 4.62, "volume_Å3_per_atom": 12.95, "magnetic_order": "none", "dimensions_of_bonding": 3, "is_polar": true, "nearest_neighbours_Å": {"Mo–O": 1.75}, "neighbours": {"Mo1 and Mo2": "6 O (3 at 1.75 to 1.77 and 3 at 2.09 to 2.13 Å) [MoO₆ octahedron, uneven bonds, angles 78 to 102°]", "O1, O3, O4, O5 and O6": "2 Mo (1 at 1.75 to 1.77 and 1 at 2.09 to 2.13 Å) (137 to 149° apart)", "O2": "2 Mo at 1.75 and 2.13 Å (169° apart)"}, "shortest_distances_of_other_pairs_Å": {"Mo–Mo": 3.6}, "lowest_mixture_of_other_formulas": [{"formula": "Mo9O26", "space_group": "C2/c", "share_of_atoms": 0.972, "formation_energy_eV_per_atom": -2.108, "structure_is_from": "the Materials Project"}, {"formula": "O2", "space_group": "C2/m", "share_of_atoms": 0.028, "formation_energy_eV_per_atom": -0.068, "structure_is_from": "the Materials Project"}], "energy_above_that_mixture_meV_per_atom": -26}, "measured": ["Measured on MoO3 (Pnma): band gap 2.9 eV.", "Measured on MoO3 (orthorhombic layered, Pnma): band gap 3.0 eV.", "Measured on MoO3 (rhombic, Pnma): cohesive energy 5.5367 eV per atom (0 K).", "Measured on MoO3 (orthorhombic, Pnma): cohesive energy 2136 kJ/mol, or 5.535 eV per atom (atomization energy at 0 K).", "Measured on MoO3 (Pnma): density 4.7 g/cm³ (298 K).", "Measured on MoO3 (rhombic, Pnma): density 4.7 g/cm³.", "Measured on MoO3 (orthorhombic MoO3 type, Pnma): formation enthalpy -180.3 kcal/mol, or -1.955 eV/atom (298 K).", "Measured on MoO3 (molybdite, Pnma): formation enthalpy -745.2 kJ/mol (298 K).", "Measured on MoO3 (Pnma): formation enthalpy -754.3 kJ/mol.", "Measured on MoO3 (orthorhombic alpha-MoO3, Pnma): smallest direct gap 3.2 eV (nanostructure, diffuse reflectance spectroscopy).", "Measured on MoO3 (Pnma): volume 12.69 Å³/atom (diffraction)."], "notes_on_the_results": {"notes": ["The crystal's relaxation moved far from the starting structure.", "Through its 6 O, each Mo shares corners with 6 Mo (Mo–O–Mo 137 to 169°).", "The crystal's strongest bonds, judged by their lengths, formed layers before its relaxation, and now form a three-dimensional network. A bond that joins them, Mo–O, has shortened from 2.81 to 2.13 Å.", "The crystal lies 17 meV per atom above another structure of this formula, in space group P2_1/c. That structure has a formation energy of −2.094 eV per atom and 12.6 Å³ per atom, and is listed with 16 atoms in its primitive cell. On its own mesh of k-points, that structure's gap is 2.3 eV in r²SCAN+rVV10.", "Another structure of this formula, a measured one (COD 9014987) in space group Pnma, lies 7 meV per atom above the crystal.", "No moments survive from a start with parallel spins.", "The band gap is indirect, from Γ to a point near k = (0.42, 0.34, 0.01). The least direct gap lies at a point near k = (0.28, 0, 0.04). Here k is in the reciprocal axes of the conventional cell."]}, "run_times": {"relaxation_and_ground_state": ["The learned potential PET-MAD, first guess at the structure, which DFT may not use (16 atoms): 17 s on 4 vCPUs (Intel Xeon).", "r²SCAN+rVV10 single point, 2 runs (16 atoms): 10 s (48 k-points, spin-polarised) and 11 s (200 k-points) on 16 vCPUs (AMD EPYC).", "r²SCAN+rVV10 relaxation, 2 runs (16 atoms): 8 s (96 k-points, 2 steps) and 25 s (72 k-points, 13 steps) on 16 vCPUs (AMD EPYC).", "r²SCAN+rVV10 single point with band energies, 2 runs (16 atoms, 48 k-points): 10 s (bands at 81 k-points) and 14 s (bands at 103 k-points) on 16 vCPUs (AMD EPYC).", "r²SCAN+rVV10 single point with band energies (16 atoms, 48 k-points, bands at 15 k-points): 14 s on 4 vCPUs (AMD EPYC).", "Together these used 23 vCPU-minutes."]}}